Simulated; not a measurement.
{"formula": "LaAgSb2", "space_group": "P4/nmm", "property": "electron–phonon coupling and superconductivity", "method": {"name": "Harmonic phonons and their coupling to the electrons by linear response in r²SCAN, without spin–orbit coupling, and then the isotropic Eliashberg equations, with an assumed μ* of 0.13, the conventional value (arXiv:cond-mat/9604124), which we take at the phonons' root mean square energy", "program": "dft", "known_error": "In our tests on 39 superconductors it gave 0.3 to 5.5 times the measured transition temperature, and typically 1.3 times, on 20 its λ was typically 1.5 times the value inferred from experiment, and a few metals that hardly superconduct, or don't, got transitions of up to 12 K."}, "notes": ["The mesh of phonons stands for a supercell 12 Å wide. The electrons' smearing of 0.4 eV, with which the phonons were calculated, can hide a weak charge-density wave. For the sums over the Fermi surface, the phonons and their coupling were interpolated onto a much denser mesh.", "A transition temperature of zero means that none was found down to 0.1 K."], "values": {"electron_phonon_coupling_lambda": 0.38, "lambda_by_the_element_that_moves": {"La": 0.09, "Ag": 0.07, "Sb": 0.22}, "three_lowest_branches_share_of_lambda_percent": 18, "most_strongly_coupled_share_of_the_zone_that_gives_half_of_lambda_percent": 17, "superconducting_temperature_K": 0.0, "superconducting_temperature_at_other_mu_star_K": {"0.10": 0.24, "0.16": 0}, "superconducting_temperature_anisotropic_K": 1.8, "sommerfeld_coefficient_with_phonon_enhancement_mJ_per_K2_per_mol_of_formula_units": 2.5, "states_of_both_spins_at_fermi_level_per_eV_per_atom": 0.19, "plasma_energy_eV": 4.5, "root_mean_square_fermi_speed_1e6_m_per_s": 1.04, "coupling_weighted_logarithmic_mean_phonon_energy_meV": 8.2, "coupling_weighted_root_mean_square_phonon_energy_meV": 10, "lambda_times_mean_square_phonon_energy_meV2": 40, "phonon_energy_below_which_half_of_lambda_lies_meV": 9.0, "highest_phonon_energy_meV": 19}, "measured": ["The measured electron–phonon coupling is 0.34, from the critical temperature, with μ* = 0.1, by McMillan's formula, on a single crystal (Akiba et al., arXiv:2210.07175, 2022).", "The measured superconducting critical temperature is 0.27 K, within the charge-density-wave state, by relaxation calorimetry, on a single crystal (Akiba et al., arXiv:2210.07175, 2022).", "The measured Sommerfeld coefficient is 1.95 mJ/K² per mole of formula units, within the charge-density-wave state, above 1 K, by relaxation calorimetry, on a single crystal (Akiba et al., arXiv:2210.07175, 2022).", "The coupling isn't measured directly. It is fitted to a tunnelling spectrum, or worked out from the critical temperature with an assumed Coulomb repulsion.", "A measured coefficient includes the enhancement of the electrons' mass by phonons and by spin fluctuations.", "Measured: Sommerfeld coefficient 0.487 mJ/(K² mol of atoms) (within the charge-density-wave state, above 1 K, by relaxation calorimetry, on a single crystal).", "Measured: electron–phonon coupling constant 0.34 (single crystal, by McMillan's formula, McMillan formula with onset Tc = 0.29 K).", "Measured: plasma energy 5.01 eV (single crystal, in the basal plane, 295 K, reflectivity)."], "structure": {"origin_choice": 2, "cell": {"a": 4.388, "c": 10.976}, "sites": [["La", "2c", 0.25, 0.25, 0.2612], ["Ag", "2a", 0.75, 0.25, 0], ["Sb", "2b", 0.75, 0.25, 0.5], ["Sb", "2c", 0.25, 0.25, 0.832]], "relaxed_in": "r²SCAN+rVV10", "starting_structure": "a calculated one from the Materials Project"}, "ground_state": {"method": "r²SCAN+rVV10", "program": "dft", "energy_above_hull_meV_per_atom": 0, "magnetic_order": "none"}, "notes_on_the_results": {"notes": ["The values aren't for the structure given, but for the one to which it relaxes again in r²SCAN without dispersion forces, where its volume is 1.7% larger.", "The anisotropic transition temperature is from equations that let the gap vary over the Fermi surface, and follow the density of states away from the Fermi level. Its large difference from the isotropic one may rest on the coupling between a few states, which the mesh may not resolve.", "With an eighth of the points on the mesh for the Fermi surface, λ comes out 25% lower. That is usually mostly the coarser mesh's own error, and no error bar. The density of states on the mesh for the Fermi surface is 5% below the converged one, so λ is probably about as much too low. The figure that is given for the states at the Fermi level is the converged one, and not the mesh's. There were 2 runs, in which the phonons' mesh, the k-points and the Fermi surface's mesh stood for supercells of the following widths. At 11, 33 and 89 Å, some phonons came out imaginary between the calculated wavevectors, and λ was 0.41. The run at 12, 37 and 100 Å gave this result. Since another run had very soft or imaginary phonons, the crystal may be nearly unstable, and the result is rougher than usual. At q = (0, 0, 0.5), q = (0.5, 0, 0.5) and q = (0.5, 0.5, 0.5) in the reciprocal axes of the cell that is given, where a distortion would double the primitive cell, the phonons are merely interpolated, so an instability there could be missed. Correcting the interpolated phonons on a finer mesh of k-points moves λ by 27%, so it is rougher than usual."]}, "run_times": {"this_property": ["r²SCAN single point, 2 runs (8 atoms): 8 s (64 k-points) and 17 s (384 k-points) on 4 vCPUs (AMD EPYC).", "r²SCAN relaxation (8 atoms, 196 k-points, 5 steps): 18 s on 4 vCPUs (AMD EPYC).", "r²SCAN relaxation (8 atoms, 384 k-points, 4 steps): 11 s on 16 vCPUs (AMD EPYC).", "r²SCAN DFPT electron–phonon coupling with its ground state, Boltzmann resistivity and Eliashberg equations, 2 runs (8 atoms): 27 min (216 k-points, 8-point q-mesh, 4,096-point fine k- and q-mesh) and 30 min (243 k-points, 9-point q-mesh, 4,608-point fine k- and q-mesh) on 60 vCPUs (Intel Xeon).", "Together these used 57 vCPU-hours."]}}